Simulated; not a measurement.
{"formula": "Li2LaCeS4", "space_group": "P2/m", "property": "orbital make-up of the electronic states", "method": {"name": "r²SCAN, with Löwdin's projections of the states", "program": "our DFT code", "known_error": "In our tests on 61 crystals, our DFT code and VASP agreed within 0.05 eV on a centre and 1 point on a share nine times in ten, but another choice of orbitals often changes a share by 10 to 60% of itself, and typically moves a centre by 0.1 eV, or by 0.3 for an early metal's d and 0.7 for a metal's p."}, "notes": ["Our DFT code projects the states on free atoms' orbitals, made orthogonal by Löwdin's method, and our own script averages over energy, so counts and shares are approximate.", "A shell's centre is the mean energy of the middle 80% of its filled states, over all its element's atoms, and its marks are the means around their 10% and 90% points. Its count includes its share of the bonds, so a formally empty shell has one too.", "The shares of the highest filled and the lowest empty state are means over any states that are degenerate with them. Those within 0.3 eV can differ, since a flatter band nearby can outweigh that state.", "The rest of the states lies in shells that aren't named, such as most elements' outer s, or in no orbital, as between the atoms. Most metals' empty p shells aren't projected on, so their neighbours' counts and shares take in part of that weight.", "The d shells of La and Ce are wide enough to take in part of the neighbours' states, so their weight in the filled states can be too high.", "The f shell of La is empty in the free atom, so its count is mixed in from other states, and its weight in the filled states depends much on the projection.", "These states are calculated without spin–orbit coupling, which would split Ce 4f.", "The remaining notes are on the crystal's structure and ground state.", "r²SCAN leaves the 4f electron of trivalent Ce at the Fermi level, which can make an insulator a metal. A partly filled 4f shell has several states in r²SCAN, and a calculation can end in one that is up to 0.1 eV per atom above the lowest.", "Beside the open 4f shell of trivalent Ce, Eu or Yb, the gap in r²SCAN usually opens at the 4f levels, and was 4 to 8 times too narrow in our tests on five oxides.", "r²SCAN can choose the wrong magnetic order, or give one to a crystal that really has none."], "caution": "The crystal's structure or ground state is in some doubt; see the notes after the results.", "structure": {"cell": {"a": 6.644, "b": 4.133, "c": 7.159, "beta": 111.07}, "sites": [["Li", "1a", 0, 0, 0], ["Li", "1f", 0, 0.5, 0.5], ["La", "1e", 0.5, 0.5, 0], ["Ce", "1g", 0.5, 0, 0.5], ["S", "2m", 0.2434, 0, 0.7449], ["S", "2n", 0.244, 0.5, 0.2506]], "relaxed_in": "r²SCAN", "starting_structure": "a calculated one from the Alexandria database"}, "values": {"filled_shells": {"La 5d": {"electrons_per_atom": 1.8, "centre_eV": null, "lower_mark_eV": null, "upper_mark_eV": -2.7}, "La 4f": {"electrons_per_atom": 0.2, "centre_eV": -2.63, "lower_mark_eV": -3.7, "upper_mark_eV": -2.1}, "Ce 5d": {"electrons_per_atom": 1.7, "centre_eV": null, "lower_mark_eV": null, "upper_mark_eV": -2.7}, "Ce 4f": {"electrons_per_atom": 1.2, "centre_eV": -0.34, "lower_mark_eV": -2.6, "upper_mark_eV": 0.0}, "S 3p": {"electrons_per_atom": 4.8, "centre_eV": -3.18, "lower_mark_eV": -4.3, "upper_mark_eV": -2.3}}, "shares_within_0.3_eV_of_the_valence_band_top_percent": {"Ce 4f": 98, "La 5d": 1}, "shares_within_0.3_eV_of_the_conduction_band_bottom_percent": {"Ce 4f": 66, "La 5d": 14, "Ce 5d": 12, "S 3p": 3, "La 4f": 1, "the rest": 3}, "shares_of_the_highest_filled_state_percent": {"Ce 4f": 100}, "shares_of_the_lowest_empty_state_percent": {"Ce 5d": 48, "La 5d": 36, "S 3p": 9, "the rest": 8}, "other_spins_edge_below_the_valence_band_top_eV": 1.87, "other_spins_edge_above_the_conduction_band_bottom_eV": 0.11, "top_and_bottom_have_opposite_spins": false}, "ground_state": {"method": "r²SCAN", "program": "our DFT code", "energy_above_hull_meV_per_atom": 52, "magnetic_order": "ferromagnetic", "kind_of_order_is_decided_in_this_method": false}, "notes_on_the_results": {"notes": ["Part of La 5d lies far down, among the s bands, which pull its lower mark down to −12.6 eV, and can pull its centre too, which comes out at −4.48 eV, so neither is given as a value.", "Part of Ce 5d lies far down, among the s bands, which pull its lower mark down to −12.6 eV, and can pull its centre too, which comes out at −4.49 eV, so neither is given as a value.", "Energies are from the valence-band top, and states are counted down to −12 eV, or −17 for La 5d, Ce 5d and S 3p. A shell may have gaps between its marks, so its centre is a mean and needn't be a level. Weight in a distant band can pull a mark far out, and the centre too.", "The remaining notes are on the crystal's structure and ground state.", "The magnetic order is undecided, since the lowest states are too close to rank with confidence.", "The gap depends on the order: in r²SCAN and on the same k-points, another state, with opposed spins and no net moment, has a gap that is 0.08 eV wider."]}, "run_times": {"this_property": ["Our DFT code, r²SCAN single point with density of states (8 atoms, 175 k-points, 1,134-point k-mesh for the density of states, spin-polarised): 48 s on 16 vCPUs (Intel Xeon)."]}}